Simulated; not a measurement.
{"formula": "YPd2Bi", "space_group": "Pmmn", "property": "plasma frequency and Fermi velocity", "method": {"name": "r²SCAN", "program": "The DFT code and BoltzTraP2 26.3.1", "known_error": "In our tests on 28 metals, its plasma frequencies missed the measured ones by 13% in the median and were mostly too high, most of all in the magnets Fe and FeSn, at 1.7 and 2.6 times the measured."}, "notes": ["BoltzTraP2 interpolated the bands from 3846 irreducible k-points. The sums over the Fermi surface are at 300 K, without spin–orbit coupling. The plasma frequency is Drude's, unscreened. All electrons are taken to have one mean free path λ, which isn't calculated. Correlations that make electrons heavier are left out."], "structure": {"origin_choice": 2, "cell": {"a": 4.973, "b": 6.489, "c": 5.075}, "sites": [["Y", "2a", 0.25, 0.25, 0.2129], ["Pd", "4e", 0.25, 0.0058, 0.687], ["Bi", "2b", 0.25, 0.75, 0.2186]], "relaxed_in": "r²SCAN", "starting_structure": "a calculated one from the Alexandria database"}, "values": {"plasma_frequency_eV": 2.23, "rms_fermi_velocity_1e5_m_per_s": 4.78, "resistivity_times_mean_free_path_1e-16_ohm_m2": 51.7, "lowest_plasma_frequency_eV": 1.97, "highest_plasma_frequency_eV": 2.52, "resistivity_times_mean_free_path_along_best_axis_1e-16_ohm_m2": 44.4, "resistivity_times_mean_free_path_along_worst_axis_1e-16_ohm_m2": 64.4}, "ground_state": {"method": "r²SCAN", "program": "dft", "energy_above_hull_meV_per_atom": 99, "magnetic_order": "none"}, "notes_on_the_results": {"notes": ["The plasma frequency is 2.52 eV along a, 2.19 along b and 1.97 along c, with a root mean square of 2.23. On their own k-mesh, these sums have 0.17 states per eV and atom at the Fermi level.", "The resistivity times λ is 44.4 × 10⁻¹⁶ Ω m² along a, 50.1 along b and 64.4 along c, with a harmonic mean of 51.7."]}, "run_times": {"this_property": ["r²SCAN single point with band energies (8 atoms, 280 k-points, bands at 96 k-points): 10 s on 4 vCPUs (AMD EPYC).", "r²SCAN single point with band energies, 11 runs (8 atoms, 280 k-points): from 10 s (bands at 220 k-points) to 36 s (bands at 1,282 k-points) on 16 vCPUs, summing to 3.7 min.", "BoltzTraP2, band interpolation and Boltzmann transport, 4 runs (8 atoms, 4 bands): from 3 s (96 irreducible k-points) to 12 s (1,430 irreducible k-points) on 4 vCPUs (Intel Xeon), summing to 23 s.", "BoltzTraP2, band interpolation and Boltzmann transport (8 atoms, 4 bands, 3,846 irreducible k-points): 46 s on 32 vCPUs (Intel Xeon).", "Together these used 86 vCPU-minutes."]}}